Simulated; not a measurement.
{"film": "amorphous In–Ga–Zn oxide (In:Ga:Zn = 2:3:1)", "defect": "one H in an oxygen vacancy", "method": "Plane-wave PAW DFT in VASP 6.6.1, with the potentials In_d, Ga_d_GW, Zn, O and H, at 450 eV, in a periodic amorphous cell of about 72 metal atoms, made self-consistent at the one k-point (¼, ¼, ¼). Each run begins with a rough one in PBEsol, which in a charged cell gives a BRMIX warning, as it starts from neutral atoms. Every run is a single point at a structure that r²SCAN relaxed in our DFT code, in a cell that a learned potential had quenched. A defect's structure is a minimum from a search about one site. It needn't be the lowest there, nor its charge the stable one. The cell has one defect for about 100 O, and a uniform background cancels any charge. Its O are matched to the perfect film's by the least movement, which also names any vacant site, and a distance from the defect is from the nearest of that site and its H. r²SCAN and LAK are meta-GGAs, and HSE06 is a screened hybrid. A hyperfine coupling, as ESR or ENDOR sees it, is between the cell's one unpaired electron and a nucleus, with the atoms at rest, scalar relativity and no spin–orbit coupling. It has an isotropic (Fermi contact) part and a dipolar one, and its principal values include both. The core's polarisation is included for O, and left out for the metals. The nuclear g-factors are 5.586 for ¹H, −0.758 for ¹⁷O, 1.231 for ¹¹⁵In, 1.344 for ⁶⁹Ga and 0.350 for ⁶⁷Zn, from PySCF's table. An atom's spin is that within its own sphere, so the atoms' spins add up to less than one, and H's small sphere holds only about 37% of a neutral H atom's. The spread is the share of the atoms over which the spin lies, by the participation ratio of their spins' sizes. The pattern's standard deviation is that in field of all the ESR lines together, resolved splittings included, from the couplings of all the cell's In, Ga and H, taken as those isotopes, over all directions, at a g of 2 and in a much greater field. It isn't one line's width, and where one nucleus gives most of it, ESR may see separate lines. In, Ga and Zn count as bonded to O within 2.65, 2.35 and 2.5 Å, and to H within 2.45, 2.2 and 2.25, and H to O within 1.3.", "film's_making": "The film is modelled by 8 cubic, periodic and stoichiometric cells of 174 atoms, with no surface and no hydrogen of their own. A learned potential cooled each from a melt, at 10 K/ps from 1,900 to 700 K, at no pressure. r²SCAN relaxed the cells to zero pressure, though a cube keeps a shear stress of about 1 GPa, and aged them: it put a vacancy (neutral, and +2) or a proton at each O, or a hydride beside each metal atom, relaxed, undid that and relaxed again, and kept any form that was over 0.04 eV lower with no O–O or metal–metal bond. A wider search can still find lower ones. A sputtered or ALD film isn't made so, and its structure may differ.", "known_errors": "Such a form is almost never the stable one, and many sites have none. Of about 2,100, 99% lay over the mean of the two neighbouring charges in HSE06, and a neutral H atom by 1.7 to 3.2 eV. In eight small radicals in r²SCAN, each element's largest principal values were on average within 3% of those of PySCF with all electrons. In another, whose spin lies in a p orbital of O, r²SCAN's isotropic part there was 50% too large, and HSE06's 4%. At a Zn with spin in its d shell, the core's term that is left out can exceed the isotropic coupling. In six defects' cells in r²SCAN, four k-points moved the largest isotropic coupling by at most 3%, though in three the gap closed, so a larger cell, which wasn't tried, might not hold the electron so. LAK's and HSE06's values are at r²SCAN's structure, and would differ at their own. No second code has repeated a film.", "lab_check": "Against the largest principal values at ten nuclei, of interstitial Zn in ZnSe, H in CaF₂, muonium in MgO and the radicals ZnH, GaO and InO, HSE06's median miss was 5%, with eight within 30%, which passes our bars of 15% and three quarters. r²SCAN's was 5%, and LAK's 6%. But the only Ga and In among them, in GaO and InO, were 46 and 68% too small in HSE06, 30 and 44% in r²SCAN, and 10 and 12% in LAK. We found no measured coupling of a vacancy, or in a film.", "series": "Hyperfine couplings: single H atoms in oxygen vacancies in amorphous In–Ga–Zn oxide (In:Ga:Zn = 2:3:1)", "cell": {"name": "cell 6, site 72, from a later search", "atoms_with_no_defect": "In24 Ga36 Zn12 O102", "side_Å": 13.13, "film's_density_g/cm³": 5.81}, "charge": "0", "hydrogen_is": "H on metal", "metals_about_the_vacant_site_in_the_perfect_film": "InGa2", "atoms_within_4_Å_of_the_defect_or_described_below,_by_their_numbers_in_this_cell,_xyz_in_Å": "the vacant site: -0.58 -0.37 0.01; H 173: 0.00 0.00 0.00; Ga 46: -0.97 0.18 -1.53; O 114: -1.98 -1.39 -0.64; In 16: 1.34 -1.18 0.54; Ga 54: -2.07 -1.87 1.10; O 85: -0.30 -2.05 1.84; O 116: -1.58 1.87 -1.00; O 78: 0.50 0.21 -2.68; O 140: 2.73 0.50 0.23; O 151: 1.76 -1.73 -1.42; O 166: 0.98 2.80 -0.67; O 149: -2.40 -0.16 -2.74; O 142: -3.18 -0.78 2.10; O 159: 1.87 -0.68 2.71; In 15: 2.05 1.77 -2.05; Ga 47: -3.56 -0.94 -1.56; In 20: 2.37 1.35 2.22; O 147: -0.29 0.66 3.45; Ga 42: 0.11 -1.19 3.61; Ga 41: -0.85 3.57 -0.83; O 143: -4.20 0.49 -0.62; Ga 32: 1.69 -1.40 -3.20; O 137: 2.70 -2.81 0.62; In 9: -3.49 -4.64 1.25; In 17: -2.44 0.53 3.68; In 13: -1.57 -5.93 4.28; O 171: -2.02 -4.35 2.74", "electrons": "one more than O²⁻, OH⁻, H⁻ and H₂ need", "spin's_spread": {"r²SCAN": 0.043, "LAK": 0.043, "HSE06": 0.04}, "atom_with_the_most_spin_in_its_sphere": {"r²SCAN": "Ga 54", "LAK": "Ga 54", "HSE06": "Ga 54"}, "nuclei,_which_are_any_H_and_the_atoms_with_the_most_spin_or_contact_density": [{"nucleus": "¹H of atom 173", "neighbours_(and_how_many_O_each_metal_has)": "Ga at 1.82 Å (4 O), In at 1.87 Å (5 O); nearest O at 2.50 and 2.65 Å", "spin_in_s,_p_and_d": {"r²SCAN": "0.005 0.000 0.000", "LAK": "0.005 0.000 0.000", "HSE06": "0.004 0.000 0.000"}, "isotropic_coupling_MHz": {"r²SCAN": 19.8, "LAK": 17.8, "HSE06": 15.7}, "principal_values_MHz": {"r²SCAN": [18.7, 19.1, 21.6], "LAK": [16.6, 17.1, 19.7], "HSE06": [14.6, 14.9, 17.5]}}, {"nucleus": "⁶⁹Ga of atom 54", "neighbours": "O at 1.81, 1.85 and 1.92 Å; nearest metal Zn at 3.00 Å", "from_the_defect_Å": 2.37, "in_the_perfect_film": "O at 1.84, 1.84, 1.84 and 1.92 Å; nearest metal Ga at 2.93 Å", "moved_from_there_Å": 0.6, "spin_in_s,_p_and_d": {"r²SCAN": "0.087 0.096 0.012", "LAK": "0.090 0.097 0.010", "HSE06": "0.089 0.099 0.013"}, "isotropic_coupling_MHz": {"r²SCAN": 1701, "LAK": 1759, "HSE06": 1699}, "principal_values_MHz": {"r²SCAN": [1635, 1637, 1831], "LAK": [1688, 1689, 1898], "HSE06": [1632, 1633, 1833]}}, {"nucleus": "¹⁷O of atom 171", "neighbours_(and_how_many_O_each_metal_has)": "Zn at 1.98 Å (4 O), Ga at 2.04 Å (5 O), In at 2.12 Å (5 O), In at 2.25 Å (6 O)", "from_the_defect_Å": 5.03, "in_the_perfect_film": "Zn at 1.96 Å (4 O), Ga at 2.03 Å (5 O), In at 2.11 Å (6 O), In at 2.33 Å (6 O)", "moved_from_there_Å": 0.13, "spin_in_s,_p_and_d": {"r²SCAN": "0.008 0.071 0.000", "LAK": "0.008 0.072 0.000", "HSE06": "0.009 0.069 0.000"}, "isotropic_coupling_MHz": {"r²SCAN": -73, "LAK": -75, "HSE06": -76}, "principal_values_MHz": {"r²SCAN": [-59, -59, -101], "LAK": [-62, -62, -102], "HSE06": [-62, -62, -105]}}, {"nucleus": "¹⁷O of atom 114", "neighbours_(and_how_many_O_each_metal_has)": "Ga at 1.81 Å (3 O), Ga at 1.88 Å (4 O), Ga at 2.07 Å (4 O)", "from_the_defect_Å": 1.85, "in_the_perfect_film": "Ga at 1.84 Å (4 O), Ga at 1.90 Å (4 O), In at 2.43 Å (6 O)", "moved_from_there_Å": 1.48, "spin_in_s,_p_and_d": {"r²SCAN": "0.006 0.063 0.000", "LAK": "0.007 0.070 0.000", "HSE06": "0.006 0.059 0.000"}, "isotropic_coupling_MHz": {"r²SCAN": -57.8, "LAK": -62.1, "HSE06": -54.4}, "principal_values_MHz": {"r²SCAN": [-44.5, -45.3, -83.7], "LAK": [-48.9, -49.6, -87.9], "HSE06": [-41.6, -42.5, -79.0]}}, {"nucleus": "¹¹⁵In of atom 9", "neighbours": "O at 2.09, 2.12, 2.12, 2.18 and 2.47 Å; nearest metal Ga at 3.00 Å", "from_the_defect_Å": 5.31, "in_the_perfect_film": "O at 2.07, 2.11, 2.20, 2.22, 2.43 and 2.43 Å; nearest metal Ga at 3.01 Å", "moved_from_there_Å": 0.22, "spin_in_s,_p_and_d": {"r²SCAN": "0.027 0.026 0.014", "LAK": "0.026 0.027 0.014", "HSE06": "0.032 0.028 0.015"}, "isotropic_coupling_MHz": {"r²SCAN": 814, "LAK": 709, "HSE06": 863}, "principal_values_MHz": {"r²SCAN": [775, 780, 888], "LAK": [668, 671, 787], "HSE06": [821, 824, 943]}}, {"nucleus": "¹¹⁵In of atom 13", "neighbours": "O at 2.07, 2.08, 2.09, 2.24, 2.25 and 2.41 Å; nearest metal Ga at 3.09 Å", "from_the_defect_Å": 7.07, "in_the_perfect_film": "O at 2.05, 2.07, 2.09, 2.26, 2.33 and 2.37 Å; nearest metal Ga at 3.08 Å", "moved_from_there_Å": 0.05, "spin_in_s,_p_and_d": {"r²SCAN": "0.002 0.003 0.002", "LAK": "0.002 0.003 0.002", "HSE06": "0.002 0.003 0.002"}, "isotropic_coupling_MHz": {"r²SCAN": 72.8, "LAK": 64.1, "HSE06": 60.2}, "principal_values_MHz": {"r²SCAN": [68.3, 69.4, 80.6], "LAK": [59.6, 60.5, 72.3], "HSE06": [55.9, 56.7, 68.1]}}, {"nucleus": "¹¹⁵In of atom 17", "neighbours": "O at 2.11, 2.16, 2.17, 2.17, 2.27 and 2.36 Å; nearest metal In at 3.02 Å", "from_the_defect_Å": 4.2, "in_the_perfect_film": "O at 2.11, 2.13, 2.15, 2.16, 2.24 and 2.40 Å; nearest metal In at 3.01 Å", "moved_from_there_Å": 0.13, "spin_in_s,_p_and_d": {"r²SCAN": "0.003 0.002 0.001", "LAK": "0.003 0.002 0.001", "HSE06": "0.003 0.002 0.001"}, "isotropic_coupling_MHz": {"r²SCAN": 92.8, "LAK": 75.3, "HSE06": 79.6}, "principal_values_MHz": {"r²SCAN": [90.1, 90.3, 98.0], "LAK": [72.6, 72.8, 80.7], "HSE06": [76.8, 77.1, 84.9]}}], "ESR_pattern's_standard_deviation_mT": {"whole": {"r²SCAN": 108.7, "LAK": 101.9, "HSE06": 112.3}, "without_the_nucleus_that_adds_most": {"r²SCAN": 69.3, "LAK": 71.2, "HSE06": 68.9}}, "run_times": ["r²SCAN single point with spin, and hyperfine couplings, in VASP (174 atoms): 1,784 s on 16 vCPUs (Intel Xeon).", "LAK single point with spin, and hyperfine couplings, in VASP (174 atoms): 2,340 s on 16 vCPUs (AMD EPYC).", "HSE06 single point with spin, and hyperfine couplings, in VASP (174 atoms): 6,178 s on 32 vCPUs (AMD EPYC)."]}